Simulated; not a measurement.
{"formula": "AgInGeTe4", "space_group": "I-4", "property": "point defect", "of": {"defect": "Te vacancy"}, "method": {"name": "DD-RSH-CAM supercell at one k-point, with the atoms held where r²SCAN+rVV10 left them after a search in PBEsol, and corrected for its size", "program": "VASP 6.6.1, with our DFT code for the band gap and the permittivities, and pydefect 0.10.1 for the correction", "known_error": "Seven anion vacancies' levels were 0.2 eV from measured ones on average."}, "notes": ["Charges from +2 to −2 were calculated, in a supercell of 56 atoms whose images lie 12.3 Å apart. There, at one mean-value k-point, away from Γ, VASP relaxed 14 defect structures with PBEsol, and then, with r²SCAN+rVV10, the best at each charge that the defect held. A relaxation stops, often at its first step in the second functional, once it is predicted to gain under 4 meV more in the first or 8 meV in the second, and that gain is counted. One that runs out of steps may have up to 50 meV left. The size correction (after Kumagai and Oba) uses a static permittivity of 13.3 to 14.3 by axis.", "Only the nearest neighbours are listed, so longer bonds may be left out.", "The remaining notes are on the crystal's structure and ground state.", "r²SCAN+rVV10 puts Cu's and Ag's filled d levels too high, so such a compound's gap is typically 0.6 to 1.1 eV too narrow, and can close.", "With spin–orbit coupling a gap in r²SCAN+rVV10 is usually too narrow, so it needn't be nearer the real one than the gap without."], "caution": "Some of these results are doubtful; see the notes after them.", "structure": {"cell": {"a": 6.145, "c": 11.901}, "sites": [["Ag", "2a", 0, 0, 0], ["In", "2c", 0, 0.5, 0.25], ["Ge", "2b", 0, 0, 0.5], ["Te", "8g", 0.2054, 0.2677, 0.6329]], "relaxed_in": "r²SCAN+rVV10", "starting_structure": "a guess, made by putting other elements into another crystal's structure, and relaxing or resizing it with learned potentials"}, "values": {"host_band_gap_eV": 1.4, "stable_charges": [2, 0, -1, -2], "transition_levels": [{"charges": "+2/0", "above_valence_band_eV": 0.19, "below_conduction_band_eV": 1.22}, {"charges": "0/-1", "above_valence_band_eV": 0.92, "below_conduction_band_eV": 0.48}, {"charges": "-1/-2", "above_valence_band_eV": 1.02, "below_conduction_band_eV": 0.38}]}, "ground_state": {"method": "r²SCAN+rVV10", "program": "our DFT code", "energy_above_hull_meV_per_atom": 0, "magnetic_order": "none"}, "notes_on_the_results": {"notes": ["VASP then ran DD-RSH-CAM on five of the defect's structures and on the perfect cell, with the atoms held. Those are the states that were stable in r²SCAN or might become so, and the hybrid hasn't tested any other charge. The valence-band top is the perfect cell's highest level, moved by r²SCAN's step from its k-point to the true top, and the gap of 1.4 eV is DD-RSH-CAM's by our DFT code. These values leave out spin–orbit coupling, which narrows the ground state's gap by 0.24 eV. DD-RSH-CAM's share of exact exchange falls from 100% at short range to 9% at long range, which is the inverse of the crystal's electronic permittivity, and is half way between at 0.4 Å.", "As the Fermi level rises through the gap, the defect's charge goes from +2 to 0, then −1, then −2. (+2/0) lies 0.19 eV above the valence-band top and 1.22 eV below the conduction-band bottom. It takes more than one electron at once (negative U), and there the charge +1 lies 0.43 eV higher. (0/−1) lies 0.92 eV above the valence-band top and 0.48 eV below the conduction-band bottom. (−1/−2) lies 1.02 eV above the valence-band top and 0.38 eV below the conduction-band bottom.", "Counting from the valence-band top, the study from r²SCAN+rVV10's energies, in HSE06's gap of 1.3 eV, has (+2/0) at 0.08 eV; (0/−1) at 0.79 eV; (−1/−2) at 0.90 eV. That puts (+2/0) 1.27 eV, (0/−1) 0.55 eV and (−1/−2) 0.44 eV below HSE06's conduction-band bottom.", "At a charge of +2, one In atom nearby moves 1.2 Å away from the site, and then has 3 Te at 2.73 to 2.77 Å and 1 Ag at 2.99 Å. At a charge of 0, its nearest Ge (at first 2.61 Å away) moves about 0.5 Å inwards, its nearest Ag (at first 2.80 Å away) moves about 0.6 Å outwards, and its nearest In (at first 2.82 Å away) moves about 0.45 Å inwards. At a charge of −1, with one unpaired electron and 51% of the atoms' spin on one In and two Te, its nearest Ge (at first 2.61 Å away) moves about 0.55 Å inwards, its nearest Ag (at first 2.80 Å away) moves about 0.5 Å outwards, and its nearest In (at first 2.82 Å away) moves about 0.6 Å inwards. At a charge of −2, its nearest Ge (at first 2.61 Å away) moves about 0.5 Å inwards, its nearest Ag (at first 2.80 Å away) moves about 0.4 Å inwards, and its nearest In (at first 2.82 Å away) moves about 0.75 Å inwards.", "That near the valence-band top, and at so high a charge, (+2/0) may not lie in the gap at all, given the error of the correction for the cell's size.", "The charge −1 is stable by only 0.05 eV, which is within this method's error, so it may not be stable at all."]}, "run_times": {"this_property": ["Our DFT code, r²SCAN DFPT permittivity and Born charges with their ground state (7 atoms, 5×5×5 k-mesh, 7×7×7 k-mesh for the density and further k-points of its own for the field's response): 69 s on 16 vCPUs (AMD EPYC).", "Our DFT code, RPA@r²SCAN dielectric matrix at one q-point with its ground state (7 atoms, 4 k-points, 937 empty bands, 150 eV screening cutoff): 18 s on 16 vCPUs (AMD EPYC).", "Our DFT code, DD-RSH-CAM single point, 2 runs (7 atoms, 75 k-points): 49 to 57 s each on 16 vCPUs (AMD EPYC).", "Our DFT code, DD-RSH-CAM's screened stand-in single point with band energies (7 atoms, 75 k-points, bands at 2 k-points): 84 s on 16 vCPUs (AMD EPYC).", "Our DFT code, r²SCAN single point, 2 runs (7 atoms): 10 s (4×4×4 k-mesh) and 28 s (200 k-points) on 4 vCPUs (AMD EPYC).", "Our DFT code, r²SCAN single point with band energies, 2 runs (7 atoms, 5×5×5 k-mesh): 14 s (bands at 6 k-points) and 27 s (bands at 87 k-points) on 4 vCPUs (AMD EPYC).", "Our DFT code, HSE06 single point with band energies (7 atoms, 75 k-points, bands at 2 k-points): 72 s on 16 vCPUs (AMD EPYC).", "Our DFT code, HSE06 single point (7 atoms, 75 k-points): 80 s on 16 vCPUs (AMD EPYC).", "Our DFT code, r²SCAN single point with band energies (7 atoms, 75 k-points, bands at 4 k-points): 8 s on 4 vCPUs (AMD EPYC).", "Our DFT code, r²SCAN DFPT Γ-point phonons, permittivity and Born charges with their ground state (7 atoms, 5×5×5 k-mesh, 7×7×7 k-mesh for the density and further k-points of its own for the field's response): 2.8 min on 16 vCPUs (AMD EPYC).", "pydefect, finite-size charge corrections, 18 runs: 2 to 3 s each on 4 vCPUs, summing to 40 s.", "Its runs, timed or not, include those on the perfect crystal, and the semilocal search for the defect's structures."]}}